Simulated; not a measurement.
{"formula": "CoV2O6", "space_group": "C2/m", "property": "magnetic ordering temperature, exchange couplings and magnons", "method": {"name": "r²SCAN+U (U = 2.3 eV on Co and 1 eV on V) fit to collinear orders' energies, with a classical Monte Carlo", "program": "The DFT code and UppASD 6.0.2", "known_error": "On oxides and fluorides with a U it was mostly too low, and came within a quarter of the measured ordering temperature for 7 of 9 in our first test but only 1 of 11 in a second, where it gave 0.1 to 2 times the measured one, and it was far too high for a ferromagnetic iodide."}, "notes": ["These values belong to the calculated collinear order, which may well not be the real one, and another order would have others.", "The couplings are from the energies of collinear orders, with the relaxed crystal held. 18 runs were made, in cells of up to 36 atoms. The k-meshes have 24 to 60 points.", "The magnons are from linear spin-wave theory without anisotropy.", "The Curie–Weiss temperature is much rougher than an ordering temperature, and can have the wrong sign where couplings compete.", "A coupling's neighbours are the number of such pairs that an atom of its first site has, on average.", "With the same couplings, quantum spins S would have mean-field and Curie–Weiss temperatures (S + 1)/S times as large as these classical ones.", "With a U the couplings and magnons may still be too strong. Classical spins order too low, which can hide that in the temperature.", "The remaining notes are on the crystal's structure and ground state.", "In our tests on oxides, the gap in r²SCAN with a U missed measured ones by 0.5 eV on average, and was about as often too wide as too narrow.", "r²SCAN+U can choose the wrong magnetic order, or give one to a crystal that really has none."], "caution": "The crystal's structure or ground state is in some doubt; see the notes after the results.", "values": {"neel_temperature_K": 6.4, "mean_field_temperature_K": 8.9, "curie_weiss_temperature_K": 5.1, "model_keeps_the_order": true, "magnon_bandwidth_meV": 2.4, "fastest_magnon_speed_km_per_s": 0.33, "mean_spins_with_what_they_induce_μB": {"Co": 3.0}, "chief_couplings": [{"pair": "Co–Co", "distance_Å": 3.46, "neighbours": 2, "spins": "parallel", "J_meV": 0.61}, {"pair": "Co–Co", "distance_Å": 4.95, "neighbours": 4, "spins": "parallel", "J_meV": 0.12}, {"pair": "Co–Co", "distance_Å": 6.7, "neighbours": 2, "spins": "opposed", "J_meV": -0.17}, {"pair": "Co–Co", "distance_Å": 6.88, "neighbours": 4, "spins": "opposed", "J_meV": -0.04}, {"pair": "Co–Co", "distance_Å": 6.93, "neighbours": 2, "spins": "parallel", "J_meV": -0.04}, {"pair": "Co–Co", "distance_Å": 6.96, "neighbours": 4, "spins": "parallel", "J_meV": 0.05}]}, "structure": {"cell": {"a": 9.269, "b": 3.464, "c": 6.7, "beta": 110.84}, "sites": [["Co", "2a", 0, 0, 0], ["V", "4i", 0.1973, 0, 0.6609], ["O", "4i", 0.0408, 0, 0.7285], ["O", "4i", 0.3066, 0, 0.4343], ["O", "4i", 0.35, 0, 0.888]], "relaxed_in": "r²SCAN+U (U = 2.3 eV on Co and 1 eV on V)", "starting_structure": "a calculated one from the Materials Project"}, "ground_state": {"method": "r²SCAN+U", "program": "dft", "energy_above_hull_meV_per_atom": 0, "magnetic_order": "antiferromagnetic", "kind_of_order_is_decided_in_this_method": false}, "notes_on_the_results": {"notes": ["They are fitted to E = −Σ J e·e over pairs of unit vectors, so a positive J favours parallel spins. There are 6 couplings, out to 7.0 Å, which take in those of longer bonds. The fit misses the energies by 0.01 meV per spin, where those energies span 2.0 meV per spin.", "All of one atom's couplings add up to: Co +2.29 meV. In such a sum each counts as positive where it favours this order. In the model, parallel spins lie 0.49 meV per spin above this order, with the structure held.", "In the model this order is stable against every small turn, so no spiral, canting or other order lies lower.", "The remaining notes are on the crystal's structure and ground state.", "The magnetic order is undecided, since the lowest states are too close to rank with confidence.", "The gap depends on the order: in r²SCAN+U and on the same k-points, another state, with a net moment of 3.0 μB per formula unit, has a gap that is 0.09 eV narrower."]}, "run_times": {"this_property": ["r²SCAN+U single point, 6 runs (18 atoms, spin-polarised): from 30 s (48 k-points) to 67 s (54 k-points) on 4 vCPUs (Intel Xeon), summing to 4.8 min.", "r²SCAN+U single point, 12 runs (spin-polarised): from 10 s (18 atoms, 60 k-points) to 51 s (36 atoms, 36 k-points) on 16 vCPUs, summing to 5.8 min.", "UppASD, classical Heisenberg Monte Carlo temperature scan with the model's ground state and spin waves (2 spins and 18 couplings per cell, supercells of some thousands of spins): 14 s on 16 vCPUs (Intel Xeon).", "Together these used 1.9 vCPU-hours."]}}